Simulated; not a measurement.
{"fragment": "Ni(C2H5)Cl", "formula": "NiC2H5Cl", "face": "NiAl(110)", "about": "Part of a network of reactions for the thermal atomic layer deposition of NiAl on itself. The slab was cut from the crystal at rev-vdW-DF2's lattice (a = 2.881 Å), and is 6.2 Å thick, with its lowest 50% of atoms held and Al and Ni outermost. In rev-vdW-DF2 it had the lowest surface energy of 8 endings of 5 low-index faces that aren't polar, each in its smallest cell, at chemical potentials midway between those of the film's equilibria with its two neighbouring solids. In rev-vdW-DF2's tests of this slab with Cl, CO and an adatom, a finer k-mesh than the energies' moved an energy of adsorption by up to 0.02 eV (1.2%), a wider cell (where the site was the same) by 0.01 eV (1.1%), and more held layers by 0.04 eV (2.9%), where the percentages are of those energies' mean size.", "method": "Plane-wave PAW DFT. rev-vdW-DF2 made the structures and vibrations, from starts that learned potentials proposed, and r²SCAN+rVV10, optB88-vdW and RPBE are single points on those structures. optB88-vdW is close kin to rev-vdW-DF2, so their agreement shows little, and RPBE has no dispersion, so it binds large fragments too weakly. A star marks what is adsorbed. Each fragment is alone in its cell on a clean face, where a film that grows is crowded and rough. Energies are electronic, with no zero-point energy unless they say so. The slab is Al32Ni32, with its lowest 32 atoms held, in a cell of 0.94 nm² by 25 Å, with a dipole correction. Its k-mesh is 2×2 shifted for structures and 3×3 for energies, which are extrapolated from a Gaussian smearing of 0.2 eV. Each energy had a search for lower electronic states. rev-vdW-DF2's also tested for a magnet, and the other methods have spin only where it found one. Free molecules and solids were relaxed in rev-vdW-DF2 too, in cells and meshes of their own, and each method has one cutoff for them and the slab. Atoms count as bonded within 1.22 times the sum of their covalent radii plus 0.1 Å, and hollows of different stacking aren't told apart. Wavenumbers are with the slab held still, so by the reduced mass the stretch of a bond to one of its atoms is too low, by up to about half where that atom is much the lighter.", "search": "The learned potential PET-MAD relaxed 112 starts, which were made by docking it at random sites. It then tried 64 changes to the lowest. Another learned potential relaxed 144 more starts. DFT relaxed 5 of the proposed structures.", "known_errors": ["Against 9 binding energies of H, O and small molecules on Ru, Rh and Ir, derived from measurements, the mean absolute error was 0.33 eV (29% of the mean size) in rev-vdW-DF2, 0.49 (43%) in r²SCAN+rVV10, 0.33 (29%) in optB88-vdW and 0.29 (25%) in RPBE. In rev-vdW-DF2, all of them were too strong. RPBE's error is mostly that of NH₃ and two alkanes, which it binds too weakly or not at all. In rev-vdW-DF2, 7 differences between them of over 0.2 eV (0.61 on average) were 25% off, and 100% had the right sign. So rev-vdW-DF2 missed our pass mark (0.2 eV and 25%, with differences under 50% off and 85% right in sign). Trends between faces are barely tested. No measured case had a halogen, a precursor or a large ligand, or was on Mo or a compound.", "In all 26 whole reactions that were checked against tabulated enthalpies (of metal halides, carbonyls and RuO₄), all four methods put the way from the gaseous precursor to the film too far uphill, by a mean 1.6 to 1.9 eV a molecule (47% to 57% of the mean size). Their spread doesn't show this error, and how it's shared among the steps is unknown.", "A random 75 early fragments were searched again, about three times as hard and from another seed. In rev-vdW-DF2 that found a state over 0.1 eV lower (3% of a mean formation energy) in 6 of them, by at most 0.8 eV. The larger ones among them had had about 50 to 65 starts on PET-MAD, where later ones have 112."], "first_starts_that_became_something_else_on_PET-MAD": {"Ni(C2H5)* + Cl*": 1, "NiH(C2H4)Cl*": 1}, "formation_energy_eV": {"reaction": "Ni(solid) + 2 CH4(g) + HCl(g) → Ni(C2H5)Cl* + 2 H2(g)", "rev-vdW-DF2": 0.53, "r²SCAN+rVV10": 0.61, "optB88-vdW": 0.42, "RPBE": 1.46, "range": "1.04 eV, 138% of their mean size (0.19 eV without RPBE)", "signs": "agree"}, "in_rev-vdW-DF2": {"bonded": "Ni to 2 Al and 2 Ni; C to 1 Al; Cl to 1 Al", "bonds_to_the_slab_Å": {"Ni1–Al(s)": [2.4, 2.82], "Ni1–Ni(s)": [2.47, 2.48], "C2–Al(s)": [2.38], "Cl9–Al(s)": [2.35]}, "own_bonds_Å": {"Ni1–C2": 1.92, "C2–H3": 1.11, "C2–H4": 1.11, "C2–C5": 1.53, "C5–H6": 1.1, "C5–H7": 1.1, "C5–H8": 1.1, "Ni1–Cl9": 2.19}, "bader_charge_e": -1.0, "bader_charges_e": {"Ni1": 0.04, "C2": -0.39, "H3": 0.02, "H4": 0.0, "C5": 0.02, "H6": 0.01, "H7": -0.0, "H8": 0.0, "Cl9": -0.7}, "work_function_eV": {"clean": 4.89, "with_it": 4.53}, "d_band_centre_of_the_bonded_atoms_when_clean_eV": -1.53, "largest_move_of_a_slab_atom_Å": 0.13, "poses_and_their_eV_above_it_on_the_structures_mesh": [["Ni to 2 Al and 2 Ni; C to 1 Al; Cl to 1 Al", 0.0], ["Ni to 2 Al and 2 Ni; Cl to 1 Ni", 0.17], ["Ni to 2 Al and 2 Ni; C to 1 Ni; Cl to 1 Ni", 0.34]], "structure_Å": "Ni1 0.00 0.00 1.74; C2 -1.52 0.90 2.49; H3 -1.67 -0.03 3.08; H4 -2.53 1.17 2.12; C5 -0.94 2.05 3.32; H6 -1.53 2.18 4.25; H7 -0.97 3.00 2.77; H8 0.10 1.87 3.63; Cl9 1.74 -1.14 2.42; Al(s) -1.44 1.02 0.11; Al(s) 1.87 -1.32 0.09; Ni(s) 1.12 1.12 -0.17; Ni(s) -0.69 -1.43 -0.16"}, "run_times": ["a search for a fragment's poses with the learned potential PET-MAD (73 atoms): 815 s on 16 vCPUs (Intel Xeon).", "relaxations with a learned potential, and not DFT (73 atoms): 20 s on one shared H100.", "rev-vdW-DF2 relaxation of a slab, 6 runs (64 to 73 atoms): 23 to 214 s each on 16 vCPUs (AMD EPYC).", "rev-vdW-DF2 single point on a slab, with a search for lower electronic states, 3 runs (64 to 73 atoms): 12 to 227 s each on 16 vCPUs (AMD EPYC).", "r²SCAN+rVV10 single point on a slab, with a search for lower electronic states, 2 runs (64 to 73 atoms): 68 to 103 s each on 16 vCPUs (AMD EPYC).", "optB88-vdW single point on a slab, with a search for lower electronic states, 2 runs (64 to 73 atoms): 25 to 53 s each on 16 vCPUs (AMD EPYC, Intel Xeon).", "RPBE single point on a slab, with a search for lower electronic states, 2 runs (64 to 73 atoms): 17 to 27 s each on 16 vCPUs (AMD EPYC).", "rev-vdW-DF2 force constants of an adsorbate by finite differences in the DFT code, 2 runs (73 atoms): 331 to 354 s each on 16 vCPUs (AMD EPYC, Intel Xeon)."]}